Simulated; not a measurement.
{"formula": "C13H16O2", "space_group": "P-1", "property": "effective masses", "method": {"name": "r²SCAN+rVV10 without spin–orbit coupling or phonons, as the bare bands' conductivity masses, averaged over each edge's carriers at 300 K", "program": "The DFT code and BoltzTraP2 26.3.1"}, "notes": ["A carrier's mass is the harmonic mean over directions.", "The distance to the next band is the least at one k-point, among the states within 0.1 eV of the edge.", "A density-of-states mass gives the effective density of states at 300 K, and can lie under the conductivity mass where a band isn't parabolic.", "Coordinates of k are in the reciprocal axes of the conventional cell.", "The remaining notes are on the crystal's structure and ground state.", "In a crystal of molecules, the gap in r²SCAN+rVV10 was typically 35 to 45% narrower than by G₀W₀ in our tests."], "structure": {"cell": {"a": 5.766, "b": 7.526, "c": 11.662, "alpha": 79.23, "beta": 81.88, "gamma": 89.39}, "sites": [["C", "2i", 0.0688, 0.2187, 0.3437], ["C", "2i", 0.0651, 0.8042, 0.8333], ["C", "2i", 0.0862, 0.1192, 0.259], ["C", "2i", 0.0837, 0.7282, 0.0296], ["C", "2i", 0.1037, 0.6378, 0.6803], ["C", "2i", 0.187, 0.6498, 0.7803], ["C", "2i", 0.2198, 0.4955, 0.6199], ["C", "2i", 0.2255, 0.1545, 0.4339], ["C", "2i", 0.2449, 0.963, 0.2769], ["C", "2i", 0.2824, 0.8632, 0.9701], ["C", "2i", 0.3511, 0.9912, 0.3881], ["C", "2i", 0.3806, 0.522, 0.8063], ["C", "2i", 0.3862, 0.406, 0.7079], ["H", "2i", -0.012, 0.7664, 0.1086], ["H", "2i", 0.0952, 0.3978, 0.6031], ["H", "2i", 0.1287, 0.1148, 0.5229], ["H", "2i", 0.1457, 0.5896, 0.0502], ["H", "2i", 0.1478, 0.834, 0.2916], ["H", "2i", 0.29, 0.9778, 0.0143], ["H", "2i", 0.316, 0.5544, 0.5332], ["H", "2i", 0.3308, 0.8698, 0.4567], ["H", "2i", 0.3507, 0.2601, 0.4393], ["H", "2i", 0.3269, 0.2677, 0.7465], ["H", "2i", 0.3507, 0.4382, 0.8947], ["H", "2i", 0.3822, 0.9606, 0.2025], ["H", "2i", 0.453, 0.7977, 0.962], ["H", "2i", 0.4356, 0.6031, 0.3366], ["H", "2i", 0.453, 0.4046, 0.1999], ["H", "2i", 0.4613, 0.9804, 0.6359], ["O", "2i", 0.075, 0.2578, 0.0559], ["O", "2i", 0.2197, 0.9336, 0.8556]], "relaxed_in": "r²SCAN+rVV10", "starting_structure": "a measured one from the Crystallography Open Database"}, "values": {"electron_mass_mₑ": 16, "electron_masses_by_direction_mₑ": {"at 23° from the normal to the bc plane": 9.6, "at 19° from [110]": 20, "at 6° from [01−1]": 27}, "electron_density_of_states_mass_mₑ": 11, "effective_density_of_conduction_states_at_300_K_per_cm3": 8.9e+20, "conduction_bottom_at": "near k = (0.47, 0.44, 0.7)", "distance_to_the_next_conduction_band_eV": 0.0, "hole_mass_mₑ": 4.9, "hole_masses_by_direction_mₑ": {"at 29° from [1−11]": 3.3, "at 21° from [110]": 5.1, "at 11° from [1−1−1]": 9.2}, "hole_density_of_states_mass_mₑ": 4.1, "effective_density_of_valence_states_at_300_K_per_cm3": 2.1e+20, "valence_top_at": "zone-boundary point k = (0, 0.5, 0)", "distance_to_the_next_valence_band_eV": 0.08}, "ground_state": {"method": "r²SCAN+rVV10", "program": "dft", "energy_above_hull_meV_per_atom": 210, "magnetic_order": "none"}, "notes_on_the_results": {"notes": ["The remaining notes are on the crystal's structure and ground state.", "Its volume ends 5% smaller than in the measured structure from which it began. The calculation leaves out thermal and zero-point expansion."], "on_the_method": {"known_error": "We have no test on crystals of molecules or on bands as narrow as its electrons' and holes', whose masses depend strongly on the functional, and whose real carriers often hop as small polarons."}}, "run_times": {"this_property": ["r²SCAN+rVV10 single point with band energies, 5 runs (62 atoms, 24 k-points): from 10 s (bands at 61 k-points) to 49 s (bands at 320 k-points) on 16 vCPUs, summing to 2.4 min.", "BoltzTraP2, band interpolation and Boltzmann transport (62 atoms, 4 bands, 323 irreducible k-points): 3 s on 4 vCPUs (Intel Xeon).", "Together these used 39 vCPU-minutes."]}}